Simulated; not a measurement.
{"material": "CuZn(110) on BaO-ended BaZrO₃(001) (cubic perovskite structure)", "family": "metal films on oxides and halides", "design": {"metal": "CuZn(110)", "substrate": "BaZrO3(001):BaO"}, "interface": "CuZn(110) on BaO-ended BaZrO₃(001) (cubic perovskite structure)", "metal_structure": "caesium chloride", "model": "A clean film on a clean face, at 0 K. It is strained to a common cell with at least six of its atoms to a layer, and never to a smaller one or a multiple of that, even where the two lattices match, so it usually meets the face at many different sites. The work of adhesion is the work to part them, or twice the metal's surface energy if that is less. The contact angle follows from it by the Young–Dupré equation.", "method": "r²SCAN+rVV10 with PAW at 450 eV, in the DFT code. The learned potential PET-MAD searched for the face's reconstruction and the film's placing, and DFT relaxed the lowest that it found, with the ceramic's lower half held and the film's outer layers rigid. There is no dipole correction. Each material's crystal and surface energy, and an insulator's band edges, were calculated once beforehand, and aren't among this design's timed runs.", "check_against_measurements": {"summary": "The work of adhesion was compared with published wetting, mostly read at second hand (Harding 1970, Ogino 1973, Li 1992, Gladkikh 2015, and others). Nearly all is of liquid drops, whose works were divided by 0.78, the median ratio of the liquids' measured tensions to the calculated surface energies. On 46 pairs, changes were 0.73 J/m² off, against 0.84 for predicting none, but changes of substrate alone were no better than predicting none, and Fe, Co and Ni on silica came out about 1 J/m² too low. So the least change is supported only for a change of metal. A single contact angle, fitted to all pairs, does better, at 0.60. Pairs that reacted in the laboratory were left out, though some are allowed here, such as Ti on MgO. The angle was not scored, and the height and the barrier are unchecked. Three pairs that were found later, on Y₂O₃ and BaTiO₃, were missed by 0.4 to 0.6 J/m², and leave those figures nearly as they are. Only 16 of the listed crystals were compared, so the rest are unchecked, as are films of Sb, Bi and compounds.", "properties": {"work of adhesion": {"bar": "missed, with an error in a change of 0.73 J/m² where at most 0.45 was allowed, and 73% of signs right where 80% were needed", "least_change_taken_as_resolved": "0.8 J/m²"}}, "failed": {"a work of adhesion's change between two substrates": "an error in a change of 0.68 J/m², against a bar of 0.45 and 0.60 for predicting no change"}}, "warnings": ["The film is perfectly ordered, and none of its elements is let gather at a face. Its contact angle is only formal."], "caution": "Some of these results are doubtful; see the notes after them.", "work_of_adhesion_J_per_m2": 0.81, "work_to_part_J_per_m2": 0.81, "work_to_part_before_sides_relax_J_per_m2": 1.13, "work_to_part_by_PET_MAD_J_per_m2": 0.62, "given_back_as_sides_relax_J_per_m2": {"film": 0.23, "ceramic": 0.08}, "contact_angle_degrees": 120, "metal_surface_energy_J_per_m2": 1.61, "ceramic_surface_energy_mean_of_both_faces_J_per_m2": 1.36, "first_layer_above_highest_ceramic_atom_angstrom": 2.89, "first_layer_to_nearest_ceramic_atom": {"Cu–Ba": {"least_angstrom": 3.55, "mean_angstrom": 3.71, "film_atoms": 6, "film_atoms_near_the_least": 5, "near_means_within_angstrom": 0.35}, "Cu–O": {"least_angstrom": 3.61, "mean_angstrom": 3.76, "film_atoms": 6, "film_atoms_near_the_least": 6, "near_means_within_angstrom": 0.35}, "Cu–Zr": {"least_angstrom": 5.47, "mean_angstrom": 5.59, "film_atoms": 6, "film_atoms_near_the_least": 6, "near_means_within_angstrom": 0.35}, "Zn–Ba": {"least_angstrom": 3.33, "mean_angstrom": 3.48, "film_atoms": 6, "film_atoms_near_the_least": 6, "near_means_within_angstrom": 0.35}, "Zn–O": {"least_angstrom": 1.97, "mean_angstrom": 3.17, "film_atoms": 6, "film_atoms_near_the_least": 2, "near_means_within_angstrom": 0.35}, "Zn–Zr": {"least_angstrom": 4.12, "mean_angstrom": 5.09, "film_atoms": 6, "film_atoms_near_the_least": 2, "near_means_within_angstrom": 0.35}}, "in_the_top_angstrom_of_a_cell_of_the_bare_face": "1 O and 1 Ba", "area_angstrom2": 70.3, "film_principal_strains": [0.0202, -0.0381], "angle_as_laid_between_film_shortest_in_plane_bond_and_face_shortest_repeat_degrees": 8.1, "k_mesh": [4, 2, 1], "electron_barrier_with_HSE06_edges_eV": 2.08, "ceramic_HSE06_gap_on_its_mesh_eV": 4.71, "barrier_range_over_the_middle_atoms_eV": 0.85, "barrier_definition": "The bulk's HSE06 conduction edge, lined up on the electrostatic potential at the slab's middle atoms, less the slab's r²SCAN+rVV10 Fermi level. The range is the span of those atoms' line-ups. That span is between single sites of a thin, relaxed slab, and isn't the mean's error. In 173 test designs the innermost atoms alone moved the mean by at most about 0.25 eV.", "bulk_HSE06_and_r2SCAN_edges_seconds_on_16_CPUs": 10, "crystals": ["CuZn is indexed in Pm-3m, with a = 2.906 Å, as DFT relaxed it. It started from the Crystallography Open Database's entry 9008814, which PET-MAD relaxed first."], "structure_relaxed_by_PET_MAD": {"cell_angstrom": [[4.193, 4.193, 0.0], [-8.387, 8.387, 0.0], [0.0, 0.0, 26.534]], "elements": ["Ba", "Ba", "Ba", "Ba", "O", "O", "O", "O", "Zr", "Zr", "Zr", "Zr", "O", "O", "O", "O", "O", "O", "O", "O", "Ba", "Ba", "Ba", "Ba", "O", "O", "O", "O", "Zr", "Zr", "Zr", "Zr", "O", "O", "O", "O", "O", "O", "O", "O", "Zn", "Zn", "Zn", "Zn", "Zn", "Zn", "Cu", "Cu", "Cu", "Cu", "Cu", "Cu", "Zn", "Zn", "Zn", "Zn", "Zn", "Zn", "Cu", "Cu", "Cu", "Cu", "Cu", "Cu", "Zn", "Zn", "Zn", "Zn", "Zn", "Zn", "Cu", "Cu", "Cu", "Cu", "Cu", "Cu", "Zn", "Zn", "Zn", "Zn", "Zn", "Zn", "Cu", "Cu", "Cu", "Cu", "Cu", "Cu"], "positions_angstrom": [[-4.271, 4.252, 11.601], [-4.134, 8.311, 11.588], [0.078, -0.078, 11.632], [-0.08, 4.268, 11.625], [2.006, 6.4, 11.793], [-2.103, 6.325, 11.643], [-2.081, 10.457, 11.642], [-6.158, 10.392, 11.806], [-2.102, 2.105, 9.678], [-2.099, 6.291, 9.644], [-6.29, 6.285, 9.643], [2.108, 2.091, 9.684], [0.021, 6.273, 9.618], [-4.192, 6.281, 9.585], [-4.208, 10.501, 9.608], [0.006, 2.095, 9.745], [-2.074, 4.177, 9.62], [-2.099, 8.385, 9.575], [-6.299, 8.404, 9.628], [2.1, 4.195, 9.742], [-4.193, 4.193, 7.491], [-4.193, 8.387, 7.491], [0.0, 0.0, 7.491], [-0.0, 4.193, 7.491], [-2.097, 2.097, 7.491], [-2.097, 6.29, 7.491], [-6.29, 6.29, 7.491], [2.097, 2.097, 7.491], [-2.096, 2.097, 5.516], [-2.096, 6.29, 5.516], [-6.29, 6.29, 5.516], [2.097, 2.097, 5.516], [-0.0, 6.29, 5.502], [-4.194, 6.29, 5.502], [-4.194, 10.483, 5.502], [-0.0, 2.097, 5.502], [-2.097, 4.193, 5.5], [-2.097, 8.386, 5.5], [-6.29, 8.386, 5.5], [2.096, 4.193, 5.5], [-6.036, 10.271, 13.791], [-2.863, 7.337, 14.801], [-8.503, 13.058, 14.924], [-3.588, 12.344, 14.923], [-0.91, 9.634, 14.835], [-6.474, 14.876, 13.763], [-6.041, 12.634, 14.892], [-3.566, 9.836, 14.847], [-0.302, 7.158, 14.904], [-8.345, 10.58, 14.866], [-5.315, 8.005, 14.892], [-2.628, 4.708, 14.856], [-7.179, 11.647, 16.901], [-4.297, 8.813, 16.995], [-1.515, 5.992, 16.844], [-4.986, 13.667, 16.944], [-2.269, 10.936, 16.839], [0.552, 8.15, 16.999], [-4.761, 11.208, 16.87], [-1.873, 8.462, 16.916], [-7.401, 14.125, 16.917], [-6.704, 9.239, 16.92], [-3.982, 6.386, 16.94], [-9.633, 11.892, 16.879], [-5.718, 10.214, 18.979], [-2.922, 7.419, 18.979], [-8.513, 13.01, 18.979], [-3.621, 12.311, 18.979], [-0.825, 9.515, 18.979], [-6.416, 15.106, 18.979], [-6.067, 12.66, 18.979], [-3.271, 9.865, 18.979], [-0.476, 7.069, 18.979], [-8.164, 10.564, 18.979], [-5.368, 7.768, 18.979], [-2.572, 4.973, 18.979], [-7.115, 11.612, 21.034], [-4.32, 8.816, 21.034], [-1.524, 6.021, 21.034], [-5.019, 13.709, 21.034], [-2.223, 10.913, 21.034], [0.572, 8.118, 21.034], [-4.669, 11.263, 21.034], [-1.874, 8.467, 21.034], [-7.465, 14.058, 21.034], [-6.766, 9.166, 21.034], [-3.97, 6.37, 21.034], [-9.561, 11.962, 21.034]]}, "structure_relaxed_by_DFT": {"cell_angstrom": [[4.193, 4.193, 0.0], [-8.387, 8.387, 0.0], [0.0, 0.0, 26.534]], "elements": ["Ba", "Ba", "Ba", "Ba", "O", "O", "O", "O", "Zr", "Zr", "Zr", "Zr", "O", "O", "O", "O", "O", "O", "O", "O", "Ba", "Ba", "Ba", "Ba", "O", "O", "O", "O", "Zr", "Zr", "Zr", "Zr", "O", "O", "O", "O", "O", "O", "O", "O", "Zn", "Zn", "Zn", "Zn", "Zn", "Zn", "Cu", "Cu", "Cu", "Cu", "Cu", "Cu", "Zn", "Zn", "Zn", "Zn", "Zn", "Zn", "Cu", "Cu", "Cu", "Cu", "Cu", "Cu", "Zn", "Zn", "Zn", "Zn", "Zn", "Zn", "Cu", "Cu", "Cu", "Cu", "Cu", "Cu", "Zn", "Zn", "Zn", "Zn", "Zn", "Zn", "Cu", "Cu", "Cu", "Cu", "Cu", "Cu"], "positions_angstrom": [[-4.258, 4.251, 11.58], [-4.131, 8.308, 11.577], [0.056, -0.08, 11.581], [-0.07, 4.246, 11.583], [2.032, 6.386, 11.794], [-2.125, 6.296, 11.638], [-2.081, 10.459, 11.635], [-6.175, 10.4, 11.804], [-2.105, 2.103, 9.654], [-2.103, 6.29, 9.639], [-6.286, 6.279, 9.638], [2.108, 2.081, 9.656], [0.02, 6.272, 9.635], [-4.194, 6.281, 9.582], [-4.211, 10.497, 9.618], [0.004, 2.091, 9.729], [-2.078, 4.171, 9.619], [-2.098, 8.381, 9.586], [-6.304, 8.402, 9.628], [2.096, 4.19, 9.73], [-4.193, 4.193, 7.491], [-4.193, 8.387, 7.491], [0.0, 0.0, 7.491], [0.0, 4.193, 7.491], [-2.097, 2.097, 7.491], [-2.097, 6.29, 7.491], [-6.29, 6.29, 7.491], [2.097, 2.097, 7.491], [-2.096, 2.097, 5.516], [-2.096, 6.29, 5.516], [-6.29, 6.29, 5.516], [2.097, 2.097, 5.516], [-0.0, 6.29, 5.502], [-4.194, 6.29, 5.502], [-4.194, 10.483, 5.502], [-0.0, 2.097, 5.502], [-2.097, 4.193, 5.5], [-2.097, 8.386, 5.5], [-6.29, 8.386, 5.5], [2.096, 4.193, 5.5], [-6.061, 10.247, 13.779], [-2.866, 7.349, 14.795], [-8.484, 13.073, 14.888], [-3.585, 12.371, 14.881], [-0.914, 9.611, 14.82], [-6.468, 14.852, 13.762], [-6.038, 12.609, 14.914], [-3.56, 9.846, 14.875], [-0.303, 7.162, 14.915], [-8.333, 10.608, 14.923], [-5.309, 7.989, 14.912], [-2.619, 4.71, 14.881], [-7.197, 11.674, 16.9], [-4.297, 8.809, 16.985], [-1.514, 5.99, 16.805], [-4.977, 13.649, 16.932], [-2.278, 10.948, 16.8], [0.537, 8.165, 16.986], [-4.782, 11.189, 16.784], [-1.883, 8.467, 16.879], [-7.388, 14.154, 16.856], [-6.693, 9.266, 16.855], [-3.988, 6.392, 16.886], [-9.659, 11.877, 16.801], [-5.721, 10.219, 18.932], [-2.926, 7.423, 18.932], [-8.517, 13.014, 18.932], [-3.624, 12.316, 18.932], [-0.829, 9.52, 18.932], [-6.42, 15.111, 18.932], [-6.07, 12.665, 18.932], [-3.275, 9.869, 18.932], [-0.479, 7.074, 18.932], [-8.167, 10.568, 18.932], [-5.372, 7.773, 18.932], [-2.576, 4.977, 18.932], [-7.119, 11.617, 20.987], [-4.323, 8.821, 20.987], [-1.528, 6.026, 20.987], [-5.022, 13.713, 20.987], [-2.227, 10.918, 20.987], [0.569, 8.122, 20.987], [-4.673, 11.267, 20.987], [-1.877, 8.472, 20.987], [-7.468, 14.063, 20.987], [-6.769, 9.171, 20.987], [-3.974, 6.375, 20.987], [-9.565, 11.966, 20.987]]}, "notes_on_the_results": {"warnings": ["The first layer has been pulled out of shape. For 1 of its 6 Zn, the nearest atom of the film's other layers is 3.30 Å away, against 2.53 Å as it was laid. Parting the film just behind that layer wasn't calculated."]}, "run_times": ["search of a film's placings with PET-MAD (88 atoms): 103 s on 16 vCPUs (AMD EPYC).", "r²SCAN+rVV10 relaxation of a slab, 5 runs (40 to 88 atoms): 45 to 356 s each on 16 vCPUs (AMD EPYC, Intel Xeon).", "r²SCAN+rVV10 levels of a slab (88 atoms): 70 s on 16 vCPUs (AMD EPYC)."]}